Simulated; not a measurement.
{"formula": "Ba2Bi2O2S3", "space_group": "C2/m", "property": "refractive index and optical absorption", "method": {"name": "r²SCAN+rVV10 by independent particles, moved to HSE06's gap, without excitons, local fields, phonons or spin–orbit coupling", "program": "dft", "known_error": "In our tests on 54 crystals with direct gaps over 1.2 eV, it missed the refractive index measured below the gap by 3% on average, while Abbe numbers were about a quarter too high, and absorption near the edge was often only half the measured."}, "notes": ["If p, d or f levels of Bi form a band edge, spin–orbit coupling mixes them, which can shrink the spread between polarisations.", "The onsets share the error of HSE06's gap. In our tests on 56 compounds of Tl, Pb or Bi, HSE06 without spin–orbit coupling missed the measured gap by 0.5 eV on average, and was usually too wide.", "Coordinates of k are in the reciprocal axes of the conventional cell.", "The remaining notes are on the crystal's structure and ground state.", "Without spin–orbit coupling, the gap in r²SCAN+rVV10 of a compound of Pb, Bi or Po can be far wider than the real one, as it is in PbTe and Bi₂Te₃.", "With spin–orbit coupling a gap in r²SCAN+rVV10 is usually too narrow, so it needn't be nearer the real one than the gap without."], "caution": "Some of these results are doubtful; see the notes after them.", "values": {"refractive_index_at_long_wavelengths": 2.68, "electronic_permittivity": 7.19, "refractive_index_at_589_nm": 3.0, "refractive_index_at_589_nm_by_polarisation": {"along c": 2.36, "perpendicular to the bc plane": 3.21, "along b": 3.33}, "birefringence_at_long_wavelengths": 0.657, "birefringence_at_589_nm": 0.967, "abbe_number": null, "onset_of_direct_absorption_at_1_per_μm_eV": 2.37, "onset_above_band_gap_eV": 0.15, "onset_of_direct_absorption_at_10_per_μm_eV": 3.13, "direct_absorption_at_589_nm_per_μm": 0, "efficiency_of_an_ideal_solar_cell_0.5_μm_thick_by_direct_absorption_percent": 13.5}, "structure": {"cell": {"a": 13.59, "b": 4.06, "c": 9.697, "beta": 124.8}, "sites": [["Ba", "4i", 0.0911, 0, 0.3905], ["Bi", "4i", 0.3139, 0, 0.8697], ["O", "4i", 0.3147, 0, 0.6573], ["S", "2a", 0, 0, 0], ["S", "4i", 0.3581, 0, 0.2723]], "relaxed_in": "r²SCAN+rVV10", "starting_structure": "a calculated one, made by putting other elements into a structure from the Materials Project or the Crystallography Open Database and relaxing it with the learned potential PET-OMat"}, "ground_state": {"method": "r²SCAN+rVV10", "program": "dft", "energy_above_hull_meV_per_atom": 0, "magnetic_order": "none"}, "notes_on_the_results": {"notes": ["Every transition is moved up by 0.34 eV, which makes the least direct gap 2.33 eV, as in HSE06. The band gap in HSE06 is 2.22 eV, and without phonons nothing is absorbed between the two.", "The transition across r²SCAN+rVV10's least direct gap, at the zone-boundary point k = (1, 0, 0), is allowed: its Kane energy 2|p|²/m is 1.11 eV, as a mean over polarisations.", "Some polarisation reaches 1 per μm at 2.33 eV, and at 3.26 eV all of them do, a spread of 0.93 eV. The first polarisation lies nearly perpendicular to the bc plane and the last along c, 90° apart.", "Up to 9 eV, the mean ε₂, smoothed, has peaks of 15 at 3.6 eV and 5.7 at 7.1 eV.", "The mean index rises by 0.3370 from 656 to 486 nm, for an Abbe number of 5.9, which doesn't count, since the crystal absorbs at or near those wavelengths.", "Sunlight (AM1.5G) offers 10.2 mA/cm² above the band gap of 2.22 eV, of which a film 500 nm thick on a mirror, with no reflection at its front, absorbs 7.6 by direct transitions. With only the radiative loss of a perfect absorber with that gap, a film's efficiency would be 13.5%.", "Spin–orbit coupling, which is left out, narrows the least direct gap by 0.46 eV, and may move the onsets by as much. The absorption at 589 nm could then be much stronger. A solar cell's efficiency could be far from this one."]}, "run_times": {"this_property": ["HSE06 single point with band energies (9 atoms, 54 k-points, bands at 5 k-points): 21 s on 16 vCPUs (AMD EPYC).", "r²SCAN+rVV10 single point with independent-particle optics, 2 runs (9 atoms, 81 k-points): 23 s (1 k-point for the optics, 27 empty bands) and 10 min (51 empty bands) on 4 vCPUs (AMD EPYC).", "Together these used 47 vCPU-minutes."]}}